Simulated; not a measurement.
{"formula": "Cs5BrF4", "space_group": "C2/m", "property": "effective masses", "method": {"name": "r²SCAN+rVV10 without spin–orbit coupling or phonons, as the bare bands' conductivity masses, averaged over each edge's carriers at 300 K", "program": "The DFT code and BoltzTraP2 26.3.1", "known_error": "We have no test on bands as narrow as its holes', whose masses depend strongly on the functional, and whose real carriers often hop as small polarons, while in our tests the electrons' masses of 12 semiconductors were 8% off HSE06's."}, "notes": ["A carrier's mass is the harmonic mean over directions.", "The distance to the next band is the least at one k-point, among the states within 0.1 eV of the edge.", "Values are capped at 50 mₑ. A heavier mass is only rough, and the interpolation's noise can make it far too light.", "The remaining notes are on the crystal's structure and ground state.", "The gap of a halide in r²SCAN+rVV10 is typically 25 to 35% too narrow, by our tests."], "structure": {"cell": {"a": 14.124, "b": 4.327, "c": 11.231, "beta": 118.81}, "sites": [["Cs", "2a", 0, 0, 0], ["Cs", "4i", 0.2081, 0, 0.8295], ["Cs", "4i", 0.3834, 0, 0.6378], ["Br", "2c", 0, 0, 0.5], ["F", "4i", 0.1972, 0, 0.2665], ["F", "4i", 0.4093, 0, 0.1014]], "relaxed_in": "r²SCAN+rVV10", "starting_structure": "a calculated one from the Alexandria database"}, "values": {"electron_mass_mₑ": 0.43, "electron_masses_by_direction_mₑ": {"at 7° from [101]": 0.4, "along b": 0.44, "at 8° from [10−1]": 0.45}, "electron_density_of_states_mass_mₑ": 0.42, "effective_density_of_conduction_states_at_300_K_per_cm3": 6.9e+18, "conduction_bottom_at": "Γ", "distance_to_the_next_conduction_band_eV": 0.83, "hole_mass_mₑ": 3.1, "hole_masses_by_direction_mₑ": {"along b": 1.0, "along a": "over 50", "normal to the ab plane": "over 50"}, "hole_density_of_states_mass_mₑ": 8.3, "effective_density_of_valence_states_at_300_K_per_cm3": 6e+20, "valence_top_at": "Γ", "distance_to_the_next_valence_band_eV": 0.32}, "ground_state": {"method": "r²SCAN+rVV10", "program": "dft", "energy_above_hull_meV_per_atom": 50, "magnetic_order": "none"}, "notes_on_the_results": {"notes": ["Holes, whose edge lies at Γ: 1.04 mₑ along b, 1800 along a and 22000 normal to the ab plane, with a harmonic mean of 3.12. Their density-of-states mass, with all bands and valleys, is 8.33 mₑ. At the edge's own wavevector, the next band lies 0.44 eV lower. Among the states within 0.1 eV of the edge, that vertical distance falls to about 0.32 eV."]}, "run_times": {"this_property": ["r²SCAN+rVV10 single point with band energies, 5 runs (10 atoms, 36 k-points): from 6 s (bands at 240 k-points) to 15 s (bands at 254 k-points) on 16 vCPUs, summing to 49 s.", "r²SCAN+rVV10 single point with band energies, 2 runs (10 atoms, 36 k-points): 6 s (bands at 1 k-point) and 8 s (bands at 5 k-points) on 4 vCPUs (Intel Xeon).", "BoltzTraP2, band interpolation and Boltzmann transport (10 atoms, 4 bands, 522 irreducible k-points): 19 s on 4 vCPUs (Intel Xeon).", "Together these used 15 vCPU-minutes."]}}